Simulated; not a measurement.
{"formula": "IrSiS", "space_group": "P2_1", "property": "infrared spectrum", "method": {"name": "r²SCAN, from the harmonic vibrations at Γ and the Born charges", "program": "dft", "known_error": "In our tests of r²SCAN on 200 measured infrared and Raman lines of 41 crystals, half of the frequencies were within 1.6% and nine in ten within 7%, soft ones worst, but no intensity was compared with a measurement."}, "notes": ["By symmetry, the optical modes are 17A + 16B, seen in both Raman and infrared spectra.", "Only a few kinds of bond are examined in naming a mode's motion, so it may also stretch others.", "The lines are at their harmonic, transverse frequencies. Stability away from Γ wasn't calculated. Intensities are areas, averaged over directions and for a mole of the formula as it's written. A relative one has the largest as 100. Brackets give the direction of the field that is absorbed. Only the main shares of the kinetic energy are given.", "The values leave out spin–orbit coupling."], "values": {"infrared_active_lines": 33, "strongest_line_cm-1": 287, "its_intensity_km_per_mol": 335, "total_intensity_km_per_mol": 1478, "highest_polar_longitudinal_frequency_cm-1": 528, "lines": [{"frequency_cm-1": 127, "symmetry": "A (∥ b)", "relative_intensity": 0, "raman_active": true, "kinetic_energy": "Ir 93%"}, {"frequency_cm-1": 129, "symmetry": "B (⊥ b)", "relative_intensity": 2, "raman_active": true, "kinetic_energy": "Ir 86%"}, {"frequency_cm-1": 137, "symmetry": "A (∥ b)", "relative_intensity": 0, "raman_active": true, "kinetic_energy": "Ir 83%"}, {"frequency_cm-1": 139, "symmetry": "B (⊥ b)", "relative_intensity": 0, "raman_active": true, "kinetic_energy": "Ir 89%"}, {"frequency_cm-1": 142, "symmetry": "A (∥ b)", "relative_intensity": 0, "raman_active": true, "kinetic_energy": "Ir 92%"}, {"frequency_cm-1": 145, "symmetry": "A (∥ b)", "relative_intensity": 2, "raman_active": true, "kinetic_energy": "Ir 89%"}, {"frequency_cm-1": 163, "symmetry": "B (⊥ b)", "relative_intensity": 0, "raman_active": true, "kinetic_energy": "Ir 99%"}, {"frequency_cm-1": 196, "symmetry": "A (∥ b)", "relative_intensity": 0, "raman_active": true, "kinetic_energy": "Ir 93%"}, {"frequency_cm-1": 201, "symmetry": "B (⊥ b)", "relative_intensity": 0, "raman_active": true, "kinetic_energy": "Ir 97%"}, {"frequency_cm-1": 268, "symmetry": "A (∥ b)", "relative_intensity": 5, "raman_active": true, "kinetic_energy": "Si 56%, S 30%"}, {"frequency_cm-1": 270, "symmetry": "B (⊥ b)", "relative_intensity": 9, "raman_active": true, "kinetic_energy": "Si 49%, S 37%"}, {"frequency_cm-1": 276, "symmetry": "A (∥ b)", "relative_intensity": 15, "raman_active": true, "kinetic_energy": "Si 62%, S 29%"}, {"frequency_cm-1": 280, "symmetry": "A (∥ b)", "relative_intensity": 24, "raman_active": true, "kinetic_energy": "Si 62%, S 25%"}, {"frequency_cm-1": 287, "symmetry": "B (⊥ b)", "relative_intensity": 100, "raman_active": true, "kinetic_energy": "Si 74%, Ir 16%", "motion": "stretches Ir–Si"}, {"frequency_cm-1": 295, "symmetry": "B (⊥ b)", "relative_intensity": 53, "raman_active": true, "kinetic_energy": "S 58%, Si 26%, Ir 17%"}, {"frequency_cm-1": 298, "symmetry": "A (∥ b)", "relative_intensity": 3, "raman_active": true, "kinetic_energy": "S 87%"}, {"frequency_cm-1": 313, "symmetry": "B (⊥ b)", "relative_intensity": 16, "raman_active": true, "kinetic_energy": "S 72%, Si 21%"}, {"frequency_cm-1": 319, "symmetry": "A (∥ b)", "relative_intensity": 0, "raman_active": true, "kinetic_energy": "S 90%"}, {"frequency_cm-1": 325, "symmetry": "B (⊥ b)", "relative_intensity": 1, "raman_active": true, "kinetic_energy": "S 81%"}, {"frequency_cm-1": 350, "symmetry": "B (⊥ b)", "relative_intensity": 7, "raman_active": true, "kinetic_energy": "Si 63%, S 32%", "motion": "stretches Ir–Si"}, {"frequency_cm-1": 351, "symmetry": "A (∥ b)", "relative_intensity": 0, "raman_active": true, "kinetic_energy": "Si 60%, S 33%", "motion": "stretches Ir–Si"}, {"frequency_cm-1": 367, "symmetry": "A (∥ b)", "relative_intensity": 3, "raman_active": true, "kinetic_energy": "Si 70%, S 25%", "motion": "stretches Ir–Si"}, {"frequency_cm-1": 374, "symmetry": "B (⊥ b)", "relative_intensity": 13, "raman_active": true, "kinetic_energy": "Si 49%, S 45%", "motion": "stretches Ir–Si"}, {"frequency_cm-1": 377, "symmetry": "A (∥ b)", "relative_intensity": 25, "raman_active": true, "kinetic_energy": "S 54%, Si 45%", "motion": "stretches Si–S"}, {"frequency_cm-1": 379, "symmetry": "B (⊥ b)", "relative_intensity": 2, "raman_active": true, "kinetic_energy": "S 64%, Si 34%"}, {"frequency_cm-1": 381, "symmetry": "A (∥ b)", "relative_intensity": 10, "raman_active": true, "kinetic_energy": "S 77%, Si 19%"}, {"frequency_cm-1": 394, "symmetry": "B (⊥ b)", "relative_intensity": 14, "raman_active": true, "kinetic_energy": "Si 51%, S 48%", "motion": "stretches Si–S"}, {"frequency_cm-1": 398, "symmetry": "A (∥ b)", "relative_intensity": 14, "raman_active": true, "kinetic_energy": "Si 60%, S 39%", "motion": "stretches Ir–Si and Si–S"}, {"frequency_cm-1": 416, "symmetry": "A (∥ b)", "relative_intensity": 2, "raman_active": true, "kinetic_energy": "S 66%, Si 33%", "motion": "stretches Si–S"}, {"frequency_cm-1": 431, "symmetry": "B (⊥ b)", "relative_intensity": 19, "raman_active": true, "kinetic_energy": "Si 51%, S 49%", "motion": "stretches Si–S"}, {"frequency_cm-1": 441, "symmetry": "B (⊥ b)", "relative_intensity": 7, "raman_active": true, "kinetic_energy": "S 55%, Si 44%"}, {"frequency_cm-1": 475, "symmetry": "A (∥ b)", "relative_intensity": 27, "raman_active": true, "kinetic_energy": "Si 92%", "motion": "stretches Ir–Si"}, {"frequency_cm-1": 508, "symmetry": "B (⊥ b)", "relative_intensity": 67, "raman_active": true, "kinetic_energy": "Si 87%", "motion": "stretches Ir–Si"}]}, "structure": {"cell": {"a": 5.876, "b": 5.864, "c": 5.974, "beta": 112.9}, "sites": [["Ir", "2a", 0.2221, 0, 0.4557], ["Ir", "2a", 0.2284, 0.5012, 0.956], ["Si", "2a", 0.162, 0.8666, 0.0631], ["Si", "2a", 0.3447, 0.3718, 0.3783], ["S", "2a", 0.1656, 0.6138, 0.5585], ["S", "2a", 0.3459, 0.1054, 0.877]], "relaxed_in": "r²SCAN", "starting_structure": "a calculated one from the Alexandria database"}, "ground_state": {"method": "r²SCAN", "program": "dft", "energy_above_hull_meV_per_atom": 41, "magnetic_order": "none"}, "notes_on_the_results": {"notes": ["The Born charges, as means over directions and each element's atoms, are −3.73 for Ir, 3.39 for Si and 0.35 for S. A line's dipole needn't follow from the mean Born charges, since their principal values run from −5.04 to −2.75 for Ir, from 2.83 to 4.28 for Si and from −0.46 to 0.93 for S.", "The remaining notes are on the crystal's structure and ground state.", "The crystal lies 41 meV per atom above another structure of this formula, one built by analogy with a form of IrSiTe, in space group P2_1/c.", "At its size, the gap in r²SCAN is typically 20 to 40% too narrow, by our tests, and can be under half the real one."]}, "run_times": {"this_property": ["r²SCAN DFPT Γ-point phonons, permittivity and Born charges with their ground state (12 atoms, 128 k-points, further k-points of its own for the field's response): 2.3 min on 16 vCPUs (Intel Xeon)."]}}